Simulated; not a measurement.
{"formula": "Mn2TaAl", "space_group": "P4/mmm", "property": "orbital make-up of the electronic states", "method": {"name": "r²SCAN, with Löwdin's projections of the states", "program": "our DFT code", "known_error": "In our tests on 61 crystals, our DFT code and VASP agreed within 0.05 eV on a centre and 1 point on a share nine times in ten, but another choice of orbitals often changes a share by 10 to 60% of itself, and typically moves a centre by 0.1 eV, or by 0.3 for an early metal's d and 0.7 for a metal's p."}, "notes": ["Our DFT code projects the states on free atoms' orbitals, made orthogonal by Löwdin's method, and our own script averages over energy, so counts and shares are approximate.", "A shell's centre is the mean energy of the middle 80% of its filled states, over all its element's atoms, and its marks are the means around their 10% and 90% points. Its count includes its share of the bonds, so a formally empty shell has one too.", "Energies are from the Fermi level, and states are counted down to −12 eV, or −17 for Ta 5d and Al 3p. A shell may have gaps between its marks, so its centre is a mean and needn't be a level. Weight in a distant band can pull a mark far out, and the centre too.", "Densities of states are of both spins, and are converged to about 5%, except beside narrow peaks and in dips. Those at the Fermi level are averaged over about 0.1 eV, so beside a steep edge they take in its tail.", "The rest of the states lies in shells that aren't named, such as most elements' outer s, or in no orbital, as between the atoms. Most metals' empty p shells aren't projected on, so their neighbours' counts and shares take in part of that weight.", "These states are calculated without spin–orbit coupling, which would split Ta 5d.", "The remaining notes are on the crystal's structure and ground state.", "The magnetic orders were compared without spin–orbit coupling, which is strong on Ta, and can change which is lowest.", "r²SCAN can give a metal moments that are too large, or that the real one lacks, and can choose the wrong order."], "caution": "The crystal's structure or ground state is in some doubt; see the notes after the results.", "values": {"filled_shells": {"Mn 3d": {"electrons_per_atom": 5.8, "centre_eV": -2.49, "lower_mark_eV": -4.1, "upper_mark_eV": -0.8}, "Ta 5d": {"electrons_per_atom": 4.1, "centre_eV": -2.62, "lower_mark_eV": -4.8, "upper_mark_eV": -0.8}, "Al 3p": {"electrons_per_atom": 2.6, "centre_eV": -3.39, "lower_mark_eV": -6.4, "upper_mark_eV": -0.9}}, "states_at_the_fermi_level_per_eV_per_atom": 0.44, "mean_states_per_eV_per_atom_in_ranges_from_the_fermi_level": {"−1.5 to 0 eV": 0.72, "−0.3 to 0 eV": 0.48, "0 to 0.3 eV": 0.45, "0 to 1.5 eV": 0.82}, "shares_at_the_fermi_level_percent": {"Mn 3d": 48, "Ta 5d": 24, "Al 3p": 9, "the rest": 18}, "states_at_the_fermi_level_per_eV_per_atom_of_its_element": {"Mn 3d": 0.42, "Ta 5d": 0.42, "Al 3p": 0.16}}, "structure": {"cell": {"a": 4.279, "c": 3.165}, "sites": [["Mn", "2e", 0, 0.5, 0.5], ["Ta", "1a", 0, 0, 0], ["Al", "1c", 0.5, 0.5, 0]], "relaxed_in": "r²SCAN", "starting_structure": "a calculated one from the Open Quantum Materials Database"}, "ground_state": {"method": "r²SCAN", "program": "our DFT code", "energy_above_hull_meV_per_atom": 60, "magnetic_order": "ferrimagnetic"}, "notes_on_the_results": {"notes": ["Within 1.5 eV of the Fermi level the density of states, per eV and atom and averaged over about 0.1 eV, is highest (1.17) at +1.45 eV. Within 1.5 eV of the Fermi level it is lowest (0.44) at −0.05 eV.", "The remaining notes are on the crystal's structure and ground state.", "Another structure of this formula, one from the Materials Project in space group Fm-3m, lies 35 meV per atom below the crystal."]}, "run_times": {"this_property": ["Our DFT code, r²SCAN single point with density of states (4 atoms, 704 k-points, 4,725-point k-mesh for the density of states, spin-polarised): 39 s on 4 vCPUs (Intel Xeon)."]}}